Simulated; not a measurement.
{"formula": "ErPdSb", "space_group": "F-43m", "property": "Raman spectrum", "method": {"name": "harmonic modes at Γ, from force constants, Born charges and Raman tensors by perturbation theory in r²SCAN, with Placzek's formula for a powder's areas at 532 nm and 300 K, off resonance", "program": "Our DFT code, with our own scripts for the modes, their symmetries and their areas", "known_error": "In our tests on 40 insulators, half of 110 measured Raman lines were met within 1.4%, and nine in ten within 7%."}, "notes": ["Strongest means of largest area. Widths aren't calculated, and a narrow line may stand taller.", "Only a few kinds of bond are examined in naming a mode's motion, so it may also stretch others.", "Our tests of these vibrations against measurement had no crystal with a partly filled 4f shell in the core.", "Stability away from Γ wasn't calculated.", "The values leave out spin–orbit coupling.", "The remaining notes are on the crystal's structure and ground state.", "Er is calculated as trivalent, with its 4f electrons held in the core, so their moment and levels are left out. Its PAW file is pslibrary's, regenerated with an added f projector that was set by agreement with VASP.", "The ground state's values with spin–orbit coupling are our DFT code's without it, plus the changes that VASP finds in r²SCAN, since our DFT code can't add it with our PAW files that hold 4f electrons in the core."], "caution": "Some of these results are doubtful; see the notes after them.", "values": {"lines_allowed_by_symmetry": 2, "strongest_line_cm-1": null, "strongest_line_percent_of_area": null, "strongest_line_efficiency_1e-9_per_cm_per_sr": null, "total_efficiency_1e-9_per_cm_per_sr": null, "lines": [{"frequency_cm-1": 142, "symmetry": "T2", "area_percent_of_strongest": null, "kinetic_energy_and_motion": "Er 54%, Sb 39%"}, {"frequency_cm-1": 150, "symmetry": "T2", "area_percent_of_strongest": null, "kinetic_energy_and_motion": "Pd 67%, Sb 30%; stretches Pd–Sb"}], "optical_modes_by_where_symmetry_allows_them": {"Raman and infrared": "2T2"}, "mean_electronic_permittivity": 15.85}, "structure": {"cell": {"a": 6.518}, "sites": [["Er", "4a", 0, 0, 0], ["Pd", "4c", 0.25, 0.25, 0.25], ["Sb", "4b", 0.5, 0.5, 0.5]], "relaxed_in": "r²SCAN", "starting_structure": "a calculated one from the Materials Project"}, "ground_state": {"method": "r²SCAN", "program": "our DFT code", "energy_above_hull_meV_per_atom": 0, "magnetic_order_without_4f_moments": "none"}, "notes_on_the_results": {"notes": ["In r²SCAN the crystal has almost no gap, so any laser would be in resonance. So the lines' areas are unsettled, and nothing that rests on them counts as a value.", "By the unsettled areas, the line of largest area, at 150 cm⁻¹ and of symmetry T2, has an efficiency of 29275 × 10⁻⁹ per cm and steradian, and 81% of the area of all the transverse lines. Together, they have 36109 × 10⁻⁹ per cm and steradian.", "With a least direct gap of only 1.09 eV in r²SCAN, the Raman strengths are rough, and in our test a gap of 1.2 eV gave ZnO the wrong strongest line. They grow fast as a gap narrows, so any error in the gap shows in them, and a laser of 2.33 eV that is near the real gap, or above it, gives other strengths, by resonance.", "Polar modes are given at their transverse frequencies, with only the Raman area that is scattered within about 15 cm⁻¹ of those. Their longitudinal and oblique waves scatter at other frequencies, up to 156 cm⁻¹, and are left out of the lines, the total and the shares.", "The remaining notes are on the crystal's structure and ground state.", "Without spin–orbit coupling, a narrow gap in r²SCAN of a compound of Sb, Te, Hg or Tl can be too wide as well as too narrow."]}, "run_times": {"this_property": ["Our DFT code, r²SCAN DFPT Γ-point phonons, permittivity and Born charges with their ground state (3 atoms, 7×7×7 k-mesh, 10×10×10 non-uniform k-mesh for the field's response in a reduced basis): 2.1 min on 4 vCPUs (AMD EPYC).", "Our DFT code, r²SCAN DFPT Raman tensors and χ⁽²⁾ with their ground state (3 atoms, 5×5×5 k-mesh, 8×8×8 non-uniform k-mesh for the field's response in a reduced basis): 2.1 min on 16 vCPUs (AMD EPYC).", "Together these used 42 vCPU-minutes."]}}